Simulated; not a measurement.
{"formula": "KYCu2O4", "space_group": "P4/mmm", "property": "magnetic ground state among collinear orders", "method": {"name": "r²SCAN", "program": "dft", "known_error": "On insulators without a U in our tests, it told rightly whether a magnet has a net moment or is an antiferromagnet in 124 of 135, missed measured ordered moments by 0.4 μB on average, and gave an order to 9 of 22 that really have none. Its competing phases and elements may have used any of our builds. Put on one zero, their energies agreed within 0.13 meV per atom in nine of ten, but about one magnetic run in fifty ended in another state."}, "notes": ["The moments are spins alone, and a site's is that within a sphere whose radius is about 0.4 of its atom's shortest bond.", "r²SCAN binds monovalent Cu in oxides too weakly against divalent Cu and the metal, by about 0.1 eV for each Cu atom in our test against measurement. So it makes Cu₂O unstable against CuO and Cu, though the real one is stable."], "caution": "Some of these results are doubtful; see the notes after them.", "values": {"magnetic_order": "antiferromagnetic", "kind_of_order_is_decided_in_this_method": true, "net_moment_μB_per_formula_unit": 0.0, "site_moments_μB": {"Cu": [0.47, -0.47]}, "list_of_orders": [{"order": "the ground state's order (spins opposed in all of the Cu–Cu pairs at 3.11 Å, all at 3.84 Å and all at 3.93 Å)", "energy_meV_per_magnetic_atom": -47}, {"order": "spins opposed in all of the Cu–Cu pairs at 3.11 Å, all at 3.84 Å and none at 3.93 Å", "energy_meV_per_magnetic_atom": -47}, {"order": "spins opposed in none of the Cu–Cu pairs at 3.11 Å, all at 3.84 Å and none at 3.93 Å", "energy_meV_per_magnetic_atom": -42}, {"order": "spins opposed in none of the Cu–Cu pairs at 3.11 Å, all at 3.84 Å and all at 3.93 Å", "energy_meV_per_magnetic_atom": -31}, {"order": "no moments", "energy_meV_per_magnetic_atom": 0}]}, "structure": {"cell": {"a": 3.846, "c": 7.036}, "sites": [["K", "1a", 0, 0, 0], ["Y", "1b", 0, 0, 0.5], ["Cu", "2h", 0.5, 0.5, 0.2795], ["O", "4i", 0, 0.5, 0.2978]], "relaxed_in": "r²SCAN", "starting_structure": "a calculated one from the Materials Project"}, "ground_state": {"method": "r²SCAN", "program": "dft", "energy_above_hull_meV_per_atom": 6}, "notes_on_the_results": {"notes": ["By their coarse meshes of k-points, the list's energies can be several meV off.", "Spins are opposed in all of the Cu–Cu pairs at 3.10 Å and in all at 3.85 Å. The spins form alternating (112) layers, 2.2 Å apart. The pairs that O bridges at over 140° are Cu–O–Cu at 3.85 Å (172°), all opposed.", "This is the lowest state found from 15 collinear starts. The list's distances and energies, per Cu, are from rougher runs with fewer k-points, on the structure relaxed from parallel spins. With the two compared states relaxed and with the full k-points, this state lies 40 meV per Cu below the state without moments. The list leaves out further states, from +3.3 up.", "Without a U, the gap in r²SCAN of a compound with moments on an open d shell can be several times too narrow."]}}